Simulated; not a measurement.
{"formula": "CdUTiO6", "space_group": "P-31c", "property": "relaxed structure and formation energy", "method": {"name": "r²SCAN", "program": "dft", "known_error": "On compounds of Pa to Cm in our tests, with or without rVV10, it missed over 50 measured formation enthalpies by 0.07 to 0.08 eV per atom and 147 volumes by 2.2% on average. Its competing phases and elements may have used any of our builds. Put on one zero, their energies agreed within 0.13 meV per atom in nine of ten, but about one magnetic run in fifty ended in another state."}, "notes": ["A learned potential took the relaxation's first steps, and DFT finished it. No distortion of lower symmetry was looked for, except any that an order of spins or orbitals brings, so the crystal may be unstable against one.", "The values with spin–orbit coupling rest on a further run, with no atom moved. All the others leave it out. With Pa to Cm we haven't tested the coupling's effect on the formation energy against measurement, and it can differ much between functionals and between programs.", "The hull is built from a list of measured and predicted phases of these elements, in the same method. Most of those were relaxed by a learned potential and then loosely by DFT, which in a few left the potential's cell as it was.", "In our tests the cohesive energies of 22 transition metals missed by 0.4 eV per atom on average, and a compound carries its elements' errors in proportion.", "In our tests the cohesive energies of Th to Cm missed by up to 1 eV per atom.", "Our list of phases has no other structure of this formula, so none was compared.", "Uranium has no stable isotope, so this crystal is radioactive.", "Where empty 5f levels set the gap, that in r²SCAN can be far narrower than a hybrid functional's, and we haven't tested it against measurement.", "With spin–orbit coupling a gap in r²SCAN is usually too narrow, so it needn't be nearer the real one than the gap without."], "structure": {"cell": {"a": 5.412, "c": 9.313}, "sites": [["Cd", "2b", 0, 0, 0], ["U", "2c", "1/3", "2/3", 0.25], ["Ti", "2d", "2/3", "1/3", 0.25], ["O", "12i", 0.0155, 0.3691, 0.6385]], "relaxed_in": "r²SCAN", "before_relaxation": {"source": "a calculated one from the Alexandria database", "space_group": "P-31c", "cell": {"a": 5.451, "c": 9.525}, "sites": [["Cd", "2b", 0, 0, 0], ["U", "2c", "1/3", "2/3", 0.25], ["Ti", "2d", "2/3", "1/3", 0.25], ["O", "12i", 0.0142, 0.3695, 0.6397]]}}, "values": {"formation_energy_eV_per_atom": -2.837, "energy_above_hull_meV_per_atom": 43, "cohesive_energy_eV_per_atom": 5.98, "band_gap_eV": 2.23, "gap_is_direct": false, "least_direct_gap_eV": 2.29, "density_g_per_cm3": 6.95, "volume_Å3_per_atom": 13.12, "magnetic_order": "none", "formation_energy_with_spin_orbit_eV_per_atom": -2.866, "band_gap_with_spin_orbit_eV": 2.02, "least_direct_gap_with_spin_orbit_eV": 2.08, "dimensions_of_bonding": 3, "is_polar": false, "nearest_neighbours_Å": {"Ti–O": 1.96, "U–O": 2.08, "Cd–O": 2.34}, "neighbours": {"Cd": "6 O at 2.34 Å [CdO₆ octahedron]", "U": "6 O at 2.08 Å [UO₆ octahedron, angles 76 to 97°]", "Ti": "6 O at 1.96 Å [TiO₆ octahedron, angles 81 to 95°]", "O": "1 Ti at 1.96 Å, 1 U at 2.08 Å and 1 Cd at 2.34 Å"}, "shortest_distances_of_other_pairs_Å": {"U–Ti": 3.12, "Cd–U": 3.9, "Cd–Ti": 3.9}, "lowest_mixture_of_other_formulas": [{"formula": "CdUO4", "space_group": "Cmmm", "share_of_atoms": 0.667, "formation_energy_eV_per_atom": -2.658, "structure_is_from": "the Materials Project"}, {"formula": "TiO2", "space_group": "I4_1/amd", "share_of_atoms": 0.333, "formation_energy_eV_per_atom": -3.326, "structure_is_from": "the Materials Project"}], "energy_above_that_mixture_meV_per_atom": 43}, "notes_on_the_results": {"notes": ["Through its 6 O, Cd shares corners with 6 U and 6 Ti. Through its 6 O, U shares edges with 3 Ti, and corners with 6 Cd. Through its 6 O, Ti shares edges with 3 U, and corners with 6 Cd.", "The formation energy is relative to hcp Cd, α-U, ω-Ti (lower in r²SCAN than its usual form) and O₂ molecules.", "The TiO₂ in the mixture lies 14 meV per atom below its usual form, which is in space group P4_2/mnm (COD 9001681).", "No moments survive from a start with parallel spins.", "The band gap is indirect, from M to Γ. The least direct gap lies at M."]}, "run_times": {"relaxation_and_ground_state": ["The learned potential PET-OMat, first guess at the structure, which DFT may not use (18 atoms): 12 s on 4 vCPUs (AMD EPYC).", "r²SCAN single point, 3 runs (18 atoms): from 11 s (48 k-points) to 22 s (196 k-points) on 4 vCPUs (Intel Xeon), summing to 48 s.", "r²SCAN relaxation (18 atoms, 48 k-points, 5 steps): 50 s on 4 vCPUs (Intel Xeon).", "r²SCAN single point with band energies (18 atoms, 48 k-points, bands at 52 k-points): 4 s on 16 vCPUs (AMD EPYC).", "r²SCAN single point with band energies (18 atoms, 48 k-points, bands at 9 k-points): 12 s on 4 vCPUs (Intel Xeon).", "r²SCAN+SOC single point with band energies, 2 runs (18 atoms, 48 k-points): 5 s (bands at 9 k-points) and 10 s (with a search for the band edges over many further k-points) on 16 vCPUs.", "Together these used 13 vCPU-minutes."]}}